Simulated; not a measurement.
{"molecule": "PMe2(OiPr)", "what": "The cross section and rate for the ionisation of isopropoxydimethylphosphine by electrons, with its polarisability, in the gas", "formula": "C5H13OP", "ligands": {"Me": "methyl", "OiPr": "isopropoxo"}, "about": "Each species is calculated as one molecule in vacuum, in its lowest form found. Molecules are chosen to fill series, and some have never been made.", "series": ["The ions of MMe2(OiPr), in the gas", "The ions of P(OiPr)X2, in the gas", "The ions of PMe2X, in the gas"], "method": {"structure": "The lowest form found of the neutral, a singlet, from starts that the learned potential OrbMol-v2 proposed. It was relaxed in ωB97X-D3(BJ), in PySCF.", "cross_section": "The binary-encounter-Bethe (BEB) model of Kim and Rudd (Phys. Rev. A 50, 3954), a formula with no fitted constant, on the binding and kinetic energies of Hartree–Fock orbitals from PySCF 2.15.1. Those are in def2-TZVP. The level with the largest share (96%) of the orbital that ωB97X-D3(BJ)'s ion lacks is moved to ωB97M-V's vertical ionisation energy, as is any that lies above that, and the others keep Hartree–Fock's energies, which are often too deep. The rates depend strongly on those levels, so they're rougher than the peak. It's the total over all the ions that a collision gives, but leaves out excitation followed by autoionisation. Orbitals of like energies are listed together. Atoms beyond Ne have that basis uncontracted, and SBKJC core potentials, after Huo and Kim (Chem. Phys. Lett. 319, 576). Ionisation from those cores is left out.", "on_G₀W₀'s_levels": "The same sum, on ωB97X-D3(BJ)'s orbitals in that basis, with their binding energies from PySCF's G₀W₀ (density-fitted, by analytic continuation), and with no level moved. Each estimates a band of the photoelectron spectrum, without spin–orbit coupling, though beyond about 20 eV a real band often breaks up into satellites. Levels that DFT puts deeper than 40 eV only keep DFT's energies, and are marked so. A level's make-up is Löwdin's, in the free atoms' orbitals.", "dipole_and_polarisability": "ωB97M-V without its VV10 term, in PySCF, with all electrons in x2c-TZVPPall and diffuse functions. The polarisability is the electronic part alone, from the dipole in small static fields."}, "checks_against_measurements": ["On 13 measured peak cross sections of main-group molecules (etchants, CO2 and halides of Si, Ga, Ge and Sn), BEB on Hartree–Fock's levels is off by a mean of 1.54 Å² (20.6%), and it misses the limits that were set beforehand (20% in values, 50% in their differences, and 85% of those with the right sign). Its mean signed error is -9.8%, and its largest is 3.71 Å². Its differences between related molecules are 38% off, and 10 of the 11 that are clearly not zero have the right sign. On those 13, BEB on G₀W₀'s levels is off by 22.7%, and misses the limits too. On 7 more (alcohols, oxides of nitrogen and C2H2), which are too few to judge, the two are off by 12.5% and 20.6%, or 16.1% and 19.5% with a rough value for SiMe4.", "The rates, and the cross sections away from the peak, aren't checked.", "On 240 measured photoelectron bands up to 20 eV, of 50 small closed-shell molecules with no metal (matched in order), G₀W₀ is off by a mean of 0.24 eV (1.6%) and at most 1.0 eV, which passes the limit of 3% that was set beforehand. On 58 measured first bands of closed shells, many with heavy atoms, G₀W₀ is off by a mean of 0.15 eV (1.3%) and at most 0.5 eV, which passes the limit of 3% that was set beforehand. Radicals' aren't checked.", "On 16 measured polarisabilities (of hydrides, halides, three metallocenes and OsO4), ωB97M-V is off by a mean of 0.31 Å³ (3.6%), which passes the limit of 6% that was set beforehand, as do its trends. It had no case like this one, so this counts as unchecked."], "vertical_ionisation_energy_eV": {"ωB97M-V": 8.48, "PBE0-D3(BJ)": 8.29, "r²SCAN-D4": 8.2, "B2GP-PLYP-D3(BJ)": 8.39, "CCSD(T)": 8.55}, "Hartree–Fock_orbitals_[binding_eV,kinetic_eV,electrons]": [[9.0, 24.4, 2, "moved to the ionisation energy"], [11.4, 47.3, 2], [12.6, 38.2, 2], [12.9, 33.5, 2], [14.0, 35.4, 4], [14.6, 31.3, 4], [14.8, 26.7, 2], [15.1, 30.9, 2], [15.4, 26.3, 2], [15.8, 25.3, 2], [16.8, 32.8, 4], [17.4, 30.2, 2], [20.2, 31.9, 2], [21.9, 38.9, 2], [25.4, 34.4, 4], [26.9, 31.4, 2], [28.6, 36.5, 2], [37.0, 66.1, 2], [305.6, 435.9, 10], [559.2, 794.4, 2]], "BEB_cross_section_Å²": {"10 eV": 0.357, "12 eV": 0.858, "15 eV": 2.11, "20 eV": 6.04, "30 eV": 12.1, "50 eV": 17.2, "70 eV": 18.4, "100 eV": 18.0, "200 eV": 14.3, "500 eV": 8.36, "1000 eV": 5.07}, "its_peak": {"eV": 76, "Å²": 18.4}, "BEB_rate_coefficient_for_Maxwellian_electrons_m³_per_s": {"kT = 2 eV": {"value": 5e-16, "with_the_methods'_highest_and_lowest_ionisation_energies": [4.8e-16, 5.8e-16]}, "kT = 3 eV": {"value": 3.6e-15, "with_the_methods'_highest_and_lowest_ionisation_energies": [3.5e-15, 3.9e-15]}, "kT = 5 eV": {"value": 2.3e-14, "with_the_methods'_highest_and_lowest_ionisation_energies": [2.2e-14, 2.4e-14]}, "kT = 10 eV": {"value": 1.2e-13, "with_the_methods'_highest_and_lowest_ionisation_energies": [1.2e-13, 1.2e-13]}}, "on_G₀W₀'s_levels": {"G₀W₀_levels_[binding_eV,kinetic_eV,electrons,make-up]": [[8.7, 27.0, 2, "55% P 3p"], [10.1, 53.4, 2, "53% O 2p, 31% C 2p"], [11.6, 40.8, 2, "42% C 2p, 27% H 1s"], [12.1, 32.9, 2, "63% C 2p"], [13.0, 34.0, 2, "49% C 2p, 32% H 1s"], [13.2, 38.3, 2, "46% C 2p, 29% H 1s"], [13.4, 36.9, 2, "44% C 2p, 26% H 1s"], [14.0, 28.3, 6, "58% C 2p, 34% H 1s"], [14.7, 26.2, 4, "58% C 2p, 32% H 1s"], [15.2, 32.7, 2, "52% C 2p, 20% O 2p"], [15.6, 31.0, 2, "56% C 2p, 20% H 1s"], [16.0, 28.6, 2, "52% C 2p"], [18.2, 32.0, 2, "37% C 2p"], [19.7, 39.7, 2, "26% C 2s, 24% H 1s"], [22.4, 35.2, 4, "50% C 2s, 34% H 1s"], [23.5, 33.2, 2, "46% C 2s, 28% H 1s"], [24.9, 36.3, 2, "51% C 2s, 20% H 1s"], [31.1, 65.4, 2, "61% O 2s"], [279.6, 435.5, 10, "99% C 1s", "DFT's"], [522.8, 793.8, 2, "100% O 1s", "DFT's"]], "BEB_cross_section_Å²": {"10 eV": 0.28, "12 eV": 0.901, "15 eV": 2.74, "20 eV": 7.41, "30 eV": 14.2, "50 eV": 19.6, "70 eV": 20.7, "100 eV": 20.0, "200 eV": 15.8, "500 eV": 9.18, "1000 eV": 5.55}, "its_peak": {"eV": 72, "Å²": 20.7}, "BEB_rate_coefficient_for_Maxwellian_electrons_m³_per_s": {"kT = 2 eV": 5.5e-16, "kT = 3 eV": 4.2e-15, "kT = 5 eV": 2.7e-14, "kT = 10 eV": 1.4e-13}, "agreement": "Its first level, at 8.66 eV, is 2% above ωB97M-V's vertical ionisation energy. Its peak is 12% above that on Hartree–Fock's levels, and its rate at kT = 3 eV is 17% above theirs."}, "in_ωB97M-V": {"dipole_moment_D": 0.31, "mean_polarisability_Å³": 14.4}, "atoms_in_ωB97X-D3(BJ)_Å": "P 0.000 0.000 0.000; C -0.145 0.600 -1.721; H -0.223 1.699 -1.717; H 0.728 0.298 -2.321; H -1.056 0.190 -2.180; C 1.650 0.696 0.393; H 2.395 0.406 -0.364; H 1.981 0.337 1.379; H 1.580 1.795 0.434; C 0.623 -2.645 1.835; C -0.133 -2.591 0.512; C -0.054 -3.897 -0.264; O 0.413 -1.566 -0.332; H 1.692 -2.839 1.653; H 0.225 -3.445 2.480; H 0.526 -1.692 2.378; H -1.192 -2.347 0.715; H -0.602 -3.813 -1.214; H 0.995 -4.143 -0.490; H -0.489 -4.722 0.322", "run_times": ["ωB97X-D3(BJ) relaxations of a neutral species, with its vibrations, and its single points in four functionals and with spin–orbit coupling, and its ions at that structure, its Hartree–Fock orbitals and its dipole in small fields, in PySCF (20 atoms): 497 s on 8 vCPUs (Intel Xeon).", "ωB97X-D3(BJ) single points of a neutral and its cation, with the neutral's Hartree–Fock orbitals and G0W0 levels, in PySCF (20 atoms): 119 s on 8 vCPUs (Intel Xeon)."]}